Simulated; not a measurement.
{"formula": "CuAlO2", "space_group": "P6_3/mmc", "property": "point defect", "of": {"defect": "Cu vacancy"}, "method": {"name": "HSE06 supercell at one k-point, with the atoms held where r²SCAN left them after a search in PBEsol, and corrected for its size", "program": "VASP 6.6.1, with our DFT code for the band gap and the permittivities, and pydefect 0.10.1 for the correction", "known_error": "This sort of defect wasn't checked systematically, but donors' levels deeper than 0.1 eV were 0.3 eV from measured ones on average, and anion vacancies' 0.5 eV."}, "notes": ["Charges from +1 to −1 were calculated, in a supercell of 96 atoms whose images lie 9.9 Å apart. There, at one mean-value k-point, away from Γ, VASP relaxed eight defect structures with PBEsol, and then, with r²SCAN, the best at each charge that the defect held. A relaxation stops, often at its first step in the second functional, once it is predicted to gain under 4 meV more in the first or 8 meV in the second, and that gain is counted. One that runs out of steps may have up to 50 meV left. The size correction (after Kumagai and Oba) uses a static permittivity of 6.7 to 10.2 by axis.", "The remaining notes are on the crystal's structure and ground state.", "r²SCAN puts Cu's and Ag's filled d levels too high, so such a compound's gap is typically 0.8 to 1.5 eV too narrow, and can close."], "caution": "Some of these results are doubtful; see the notes after them.", "structure": {"cell": {"a": 2.845, "c": 11.295}, "sites": [["Cu", "2c", "1/3", "2/3", 0.25], ["Al", "2a", 0, 0, 0], ["O", "4f", "1/3", "2/3", 0.0853]], "relaxed_in": "r²SCAN", "starting_structure": "a measured one from the Crystallography Open Database"}, "values": {"stable_charges": null, "transition_levels": null}, "ground_state": {"method": "r²SCAN", "program": "our DFT code", "energy_above_hull_meV_per_atom": 0, "magnetic_order": "none"}, "notes_on_the_results": {"notes": ["VASP then ran HSE06 on three of the defect's structures and on the perfect cell, with the atoms held. Those are the states that were stable in r²SCAN or might become so, and the hybrid hasn't tested any other charge. The valence-band top is the perfect cell's highest level, moved by r²SCAN's step from its k-point to the true top, and the gap of 3.5 eV is HSE06's by our DFT code.", "Its levels in HSE06 aren't settled, since not every run finished soundly.", "Counting from the valence-band top, the study from r²SCAN's energies, in the same gap, has (0/−1) at 0.17 eV.", "These further numbers aren't settled. By HSE06's own states, at 0 and −1, (0/−1) lies 0.42 eV above the valence-band top."]}, "run_times": {"this_property": ["Our DFT code, r²SCAN single point (8 atoms, 128 k-points): 3 s on 4 vCPUs (AMD EPYC 9R45).", "Our DFT code, HSE06 single point with band energies (8 atoms, 128 k-points, bands at 4 k-points): 19 s on 16 vCPUs (Intel Xeon).", "Our DFT code, r²SCAN single point with band energies (8 atoms, 300 k-points, bands at 4 k-points): 5 s on 4 vCPUs (Intel Xeon 6975P-C).", "Our DFT code, r²SCAN DFPT Γ-point phonons, permittivity and Born charges with their ground state (8 atoms, 300 k-points, further k-points of its own for the field's response): 28 s on 4 vCPUs (AMD EPYC 9R45).", "pydefect, finite-size charge corrections, 9 runs: 2 to 3 s each on 4 vCPUs, summing to 21 s.", "Its runs, timed or not, include those on the perfect crystal, and the semilocal search for the defect's structures."]}}